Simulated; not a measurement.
{"formula": "CuAuIn2Se4", "space_group": "I-42m", "property": "lattice thermal conductivity", "of": {"temperature_K": 300}, "method": {"name": "harmonic phonons by finite displacements in r²SCAN+rVV10", "program": "Our DFT code for the forces and phonopy 4.13 for the interpolation, with our own scripts for the force constants and sums", "known_error": "In our tests of r²SCAN, 11 of 136 crystals with a measured structure had an imaginary mode, and in 7 crystals whose lowest mode was at 20i to 73i cm⁻¹, VASP's lay within 9 cm⁻¹ of it."}, "notes": ["The electrons are smeared by 0.15 eV, which weakens any anomaly that comes from the Fermi surface.", "In a metal an imaginary mode can depend on the functional: in our test on a compound without moments, one of about 70i cm⁻¹ in r²SCAN was a real 75 in PBEsol.", "The k-points can move a metal's low modes far: in our tests a denser mesh raised one by half in one metal, and made a large imaginary one real in another.", "Wavevectors q are in the reciprocal axes of the conventional cell.", "The values leave out spin–orbit coupling.", "The remaining notes are on the crystal's structure and ground state.", "r²SCAN+rVV10 puts Cu's and Ag's filled d levels too high, so such a compound's gap is typically 0.6 to 1.1 eV too narrow, and can close."], "caution": "Some of these results are doubtful; see the notes after them.", "values": {"conductivity_W_per_m_K": null}, "structure": {"cell": {"a": 5.918, "c": 11.695}, "sites": [["Cu", "2a", 0, 0, 0], ["Au", "2b", 0, 0, 0.5], ["In", "4d", 0, 0.5, 0.25], ["Se", "8i", 0.2353, 0.2353, 0.1159]], "relaxed_in": "r²SCAN+rVV10", "starting_structure": "a calculated one from the Alexandria database"}, "ground_state": {"method": "r²SCAN+rVV10", "program": "our DFT code", "energy_above_hull_meV_per_atom": 55, "magnetic_order": "none"}, "notes_on_the_results": {"notes": ["No conductivity was calculated, since the Boltzmann equation needs every phonon to be real.", "The imaginary modes weren't calculated again with more k-points, although too few can make one where the bands are steep.", "There are imaginary modes at 4 of the 4 wavevectors that were calculated. The lowest calculated mode is 27i cm⁻¹ at the zone-boundary point q = (0, 0, 1). It has 80% of its kinetic energy on Au and 12% on Se, and moves the atoms mostly along c. Au moves furthest. So the crystal, as calculated, would distort at 0 K, unless zero-point motion prevents it. Heat can make such a structure stable, which harmonic phonons can't show."]}, "run_times": {"this_property": ["Our DFT code, r²SCAN+rVV10 single point (8 atoms, 576 k-points): 34 s on 4 vCPUs (AMD EPYC).", "Our DFT code, r²SCAN+rVV10 single point, 34 runs: from 31 s (8 atoms, 576 k-points) to 77 s (16 atoms, 288 k-points) on 16 vCPUs (AMD EPYC), summing to 33 min.", "phonopy, phonon spectrum and thermal properties from given force constants (8 atoms): 1 s on 4 vCPUs (Intel Xeon).", "phonopy, phonon density of states from given force constants (8 atoms): 1 s on 4 vCPUs (Intel Xeon).", "Together these used 8.7 vCPU-hours."]}}